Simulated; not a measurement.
{"formula": "YPd2In2", "space_group": "P4/nmm", "property": "Bader charges", "method": {"name": "r²SCAN, with Bader's analysis of the density", "program": "our DFT code", "known_error": "In our tests on over 100 crystals, our DFT code's and VASP's mean charges of an element differed by 0.01 e in the median, and by about 0.3 e at most, in perchlorates, where our DFT code's match a calculation with all the electrons."}, "notes": ["Sites are numbered by element in the order of the structure's list, and are given only where an element's atoms differ by 0.05 e or more.", "A Bader charge is not an oxidation state: in a salt it's usually smaller, and in an alloy it also counts how the atoms share the space.", "Our own script averages the atoms' charges, and gives any maximum of the density on a bond between two like atoms of a non-metal or metalloid to those atoms.", "Electrons between the atoms, as in an electride, count as an atom's unless the density has a maximum there."], "caution": "The crystal's structure or ground state is in some doubt; see the notes after the results.", "values": {"mean_charges_e": {"Y": 1.76, "Pd": -0.98, "In": 0.1}, "charges_of_unlike_sites_e": {"Pd1": -0.62, "Pd2": -1.33}, "mean_basin_volumes_Å3": {"Y": 17.4, "Pd": 23.3, "In": 21.3}}, "structure": {"origin_choice": 2, "cell": {"a": 4.19, "c": 12.166}, "sites": [["Y", "2c", 0.25, 0.25, 0.267], ["Pd", "2a", 0.75, 0.25, 0], ["Pd", "2c", 0.25, 0.25, 0.6503], ["In", "2b", 0.75, 0.25, 0.5], ["In", "2c", 0.25, 0.25, 0.8654]], "relaxed_in": "r²SCAN", "starting_structure": "a guess, made by putting other elements into a known structure and scaling its cell"}, "ground_state": {"method": "r²SCAN", "program": "our DFT code", "energy_above_hull_meV_per_atom": 111, "magnetic_order": "none"}, "notes_on_the_results": {"notes": ["The remaining notes are on the crystal's structure and ground state.", "The crystal's relaxation moved far from the starting structure.", "Another structure of this formula, one from Alexandria in space group P2_1/m, lies 77 meV per atom below the crystal."]}, "run_times": {"this_property": ["Our DFT code, r²SCAN single point with Bader charges (10 atoms, 392 k-points): 53 s on 4 vCPUs (Intel Xeon)."]}}